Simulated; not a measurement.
{"formula": "YAu5", "space_group": "P-62m", "property": "relaxed structure and formation energy", "method": {"name": "r²SCAN", "program": "dft", "known_error": "On alloys and other crystals with few anions or none in our tests, it missed measured formation enthalpies by 0.05 eV per atom and volumes by 1.5% on average. Its competing phases and elements may have used any of our builds. Put on one zero, their energies agreed within 0.13 meV per atom in nine of ten, but about one magnetic run in fifty ended in another state."}, "notes": ["A learned potential took the relaxation's first steps, and DFT finished it. No distortion of lower symmetry was looked for, except any that an order of spins or orbitals brings, so the crystal may be unstable against one.", "The values with spin–orbit coupling rest on a further run, with no atom moved. All the others leave it out.", "The hull is built from a list of measured and predicted phases of these elements, in the same method. Most of those were relaxed by a learned potential and then loosely by DFT, which in a few left the potential's cell as it was.", "In our tests the cohesive energies of 22 transition metals missed by 0.4 eV per atom on average, and a compound carries its elements' errors in proportion.", "The states at the Fermi level are averaged over about 0.1 eV.", "A label such as Au1 counts that element's sites, in the structure's order.", "The formation energy is relative to hcp Y (ferromagnetic in r²SCAN, unlike the real metal; the moments lower that metal by about 40 meV per Y atom) and fcc Au."], "values": {"formation_energy_eV_per_atom": -0.448, "energy_above_hull_meV_per_atom": 71, "cohesive_energy_eV_per_atom": 3.99, "band_gap_eV": 0.0, "states_at_fermi_level_per_eV_per_atom": 0.46, "unenhanced_sommerfeld_coefficient_mJ_per_K2_per_mol_of_atoms": 1.1, "density_g_per_cm3": 15.58, "volume_Å3_per_atom": 19.07, "magnetic_order": "none", "formation_energy_with_spin_orbit_eV_per_atom": -0.448, "band_gap_with_spin_orbit_eV": 0.0, "states_at_fermi_level_with_spin_orbit_per_eV_per_atom": 0.42, "dimensions_of_bonding": 3, "is_polar": false, "nearest_neighbours_Å": {"Au–Au": 2.96, "Y–Au": 2.97}, "neighbours": {"Y": "12 Au (6 at 2.97 and 6 at 3.04 Å) [anticuboctahedron]", "Au1": "3 Y at 2.97 Å and 9 Au (3 at 2.97 and 6 at 3.02 Å) [anticuboctahedron]", "Au2": "10 Au (4 at 2.96, 2 at 3.00 and 4 at 3.02 Å) and 2 Y at 3.04 Å [anticuboctahedron]"}, "lowest_mixture_of_other_formulas": [{"formula": "YAu6", "space_group": "P4_2/ncm", "share_of_atoms": 0.583, "formation_energy_eV_per_atom": -0.448, "structure_is_by_analogy": true}, {"formula": "YAu4", "space_group": "I4/m", "share_of_atoms": 0.417, "formation_energy_eV_per_atom": -0.62, "structure_is_by_analogy": true}], "energy_above_that_mixture_meV_per_atom": 71}, "structure": {"cell": {"a": 5.146, "c": 4.99}, "sites": [["Y", "1a", 0, 0, 0], ["Au", "2c", "1/3", "2/3", 0], ["Au", "3g", 0.3361, 0, 0.5]], "relaxed_in": "r²SCAN", "before_relaxation": {"source": "a calculated one from the Alexandria database", "space_group": "P-62m", "cell": {"a": 5.188, "c": 5.044}, "sites": [["Y", "1a", 0, 0, 0], ["Au", "2c", "1/3", "2/3", 0], ["Au", "3g", 0.3351, 0, 0.5]]}}, "notes_on_the_results": {"notes": ["Another structure of this formula, one built by analogy with a form of YCu₅, in space group P6/mmm, lies 59 meV per atom above the crystal.", "No lower state came from starting with parallel or opposed spins."]}, "run_times": {"relaxation_and_ground_state": ["The learned potential PET-MAD, first guess at the structure, which DFT may not use (6 atoms): 12 s on 4 vCPUs (Intel Xeon).", "r²SCAN single point, 11 runs: from 9 s (6 atoms, 336 k-points, light settings) to 61 s (12 atoms, 168 k-points, spin-polarised, light settings) on 4 vCPUs (Intel Xeon), summing to 3.8 min.", "r²SCAN single point (12 atoms, 192 k-points, spin-polarised, light settings): 18 s on 16 vCPUs (Intel Xeon).", "r²SCAN relaxation (6 atoms, 392 k-points, 5 steps): 23 s on 4 vCPUs (Intel Xeon).", "r²SCAN relaxation (6 atoms, 10×10×10 k-mesh, 5 steps): 9 s on 16 vCPUs (Intel Xeon).", "r²SCAN single point with band energies (6 atoms, 8×8×8 k-mesh, bands at 171 k-points): 35 s on 4 vCPUs (Intel Xeon).", "r²SCAN single point with density of states (6 atoms, 6×6×6 k-mesh, 12×12×12 k-mesh for the density of states): 16 s on 4 vCPUs (Intel Xeon).", "r²SCAN+SOC single point with density of states (6 atoms, 6×6×6 k-mesh, 12×12×12 k-mesh for the density of states): 18 s on 16 vCPUs (Intel Xeon).", "Together these used 33 vCPU-minutes."]}}